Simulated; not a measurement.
{"material": "amorphous SiO₂/largely crystalline HfO₂ with an oxide layer of 75% Y and 25% Li", "family": "dipole layers between amorphous silica and largely crystalline hafnia", "design": {"dopant": "Li", "codopant": "Y", "share": 75}, "added_cations_1e14_per_cm2": {"Li": 1.81, "Y": 5.44}, "method": "Learned potentials made this structure. NEP89 quenched the two films, and PET-MAD relaxed them, and then, with every mass set to 25 u, melted the middle of the stack at 5000 K, held it at 3200 K for 4.5 ps, cooled it to 1400 K in 9 ps and then to 100 K, and relaxed it. r²SCAN at 500 eV (PAW, Γ point, dipole correction) then relaxed it for up to 12 steps, towards 0.12 eV/Å. Atoms tagged 0 stayed where the potentials put them, and those tagged 2 moved as one body. The undoped stacks' and crystalline oxides' values were calculated beforehand in the DFT code, with the same PAW files. A threshold shift is the vacuum step of a blank, which is the same stack with a layer of HfO₂, less this stack's.", "check_against_measurements": "This method missed its check: for six elements, differences between mean shifts were 0.32 V off, where 0.25 was allowed and predicting no change gives 0.44. That supports a large change's direction, and not its size. The other quantities are unchecked. No measured shift was compared for Li. Measured with Y alone, in other stacks: −0.14 V for 0.1 nm of its oxide, and −0.22 V for 0.7 nm (Zheng et al., IEEE Transactions on Electron Devices, 2022).", "limits": "There is no silicon channel, gate metal or fixed charge, and the layer was put at the interface by hand. The potentials have no explicit long-range electrostatics. PET-MAD's energies favour large dipoles more than r²SCAN's do, so it probably exaggerates differences between layers. The slab's free faces can set its gap. The melt's height is fixed by an assumed volume for each oxide, which the added thickness mostly repeats.", "note": "This is one small glass. Its step scatters from glass to glass by 0.6 to 1.2 V, depending on the layer, so only the mean of many is a prediction. A state's shares are as the DFT code divides it among the atoms, and another division would give other shares.", "zero_of_the_shifts": "The blank only adds HfO₂ to HfO₂, which should shift nothing, yet its vacuum step lies 0.26 ± 0.05 V from that of the stack with no layer, for an unknown cause. So the zero of these shifts is unsure by about that much, and those from the blank were mostly more negative than the measured ones.", "threshold_shift_of_all_cells_V": {"mean": -0.529, "standard_error": 0.073, "cells": 128, "mean_from_the_stack_with_no_layer": -0.265}, "r2SCAN": {"vacuum_step_hafnia_less_silica_eV": -1.5, "slab_gap_eV": 4.419, "highest_filled_state_shares": {"O": 0.95, "Si": 0.02, "Hf": 0.0, "Y": 0.02, "Li": 0.0}, "lowest_empty_state_shares": {"O": 0.4, "Si": 0.0, "Hf": 0.6, "Y": 0.0, "Li": 0.0}, "threshold_shift_V": -0.329, "largest_force_left_eV_per_angstrom": 0.115, "dopants": {"Li": {"effective_coordination_number": 4.07, "oxygen_bond_angstrom": 1.99, "share_of_its_oxygens_on_Si": 0.89, "share_of_its_oxygens_on_Hf": 0.0}, "Y": {"effective_coordination_number": 4.85, "oxygen_bond_angstrom": 2.234, "share_of_its_oxygens_on_Si": 0.65, "share_of_its_oxygens_on_Hf": 0.35}}, "Si_O_Si_bridges": 41, "oxygens_on_one_Si": 14, "O_O_bonds": 0}, "structure_from_the_learned_potentials": {"cell_angstrom": [10.5, 10.5, 29.0], "elements": "O O Si O O Si O O O O Si Si O Si O O Si Si Si O Si O O O Si Si O O O O Si Si O O O O Si O O O O O Si O Si Si O Si O O O O Si O O O O O O O O Si O Si Si Si O O Si O O O O O Hf O O O O O O Hf Hf Hf Hf O Hf Hf O O O O O O O Hf O Hf O O O O O O Hf O Hf Hf O O Hf O Hf O O O O O Hf Hf Hf O O Hf O O O Hf O O O Hf Hf O O Hf O O O O Hf Hf O O O Y Y O O Y Y Li O O Y Y O O O O Li O", "tags": "100111001101111001110010100101000110100000010100001100010110011111110101211221212111122111112222212112211222112221221111111122221112212212112222111111111111111111", "positions_angstrom": [[8.964, 2.822, 12.338], [4.109, 6.675, 7.542], [1.584, 4.051, 8.066], [4.84, 9.509, 16.117], [7.961, 5.155, 11.777], [1.647, 3.958, 11.303], [2.352, 7.379, 5.789], [8.678, 5.124, 7.683], [3.989, 2.096, 10.19], [8.714, 3.508, 9.784], [1.629, 8.667, 6.51], [8.01, 3.591, 11.266], [2.431, 6.716, 13.094], [1.574, 9.022, 9.661], [4.238, 0.532, 12.694], [1.655, 8.47, 8.136], [7.398, 9.168, 8.599], [2.649, 8.156, 12.369], [9.289, 9.751, 10.763], [4.17, 4.425, 14.512], [3.836, 0.393, 6.368], [2.869, 3.189, 7.598], [4.256, 8.425, 12.372], [0.127, 3.354, 7.902], [5.599, 4.533, 15.288], [7.943, 5.652, 6.319], [7.91, 9.407, 5.499], [10.491, 9.047, 10.0], [6.96, 10.434, 7.679], [2.214, 8.042, 10.789], [5.672, 6.67, 7.962], [6.789, 10.482, 6.058], [5.194, 10.15, 5.818], [2.27, 10.485, 9.814], [6.49, 9.69, 12.412], [5.534, 3.272, 6.724], [0.969, 5.933, 13.456], [0.074, 8.82, 6.022], [6.182, 8.06, 8.658], [6.534, 6.389, 6.631], [7.602, 4.289, 5.446], [2.514, 9.981, 6.116], [3.943, 3.288, 6.368], [4.812, 10.08, 10.308], [9.007, 8.393, 6.225], [4.946, 9.834, 11.911], [3.984, 0.674, 7.973], [2.973, 6.073, 6.536], [8.116, 2.613, 7.349], [3.692, 1.853, 5.614], [1.018, 2.483, 11.6], [1.815, 4.278, 9.692], [9.042, 3.619, 8.197], [3.614, 4.779, 5.714], [7.008, 1.477, 5.413], [9.005, 8.959, 12.186], [8.846, 6.849, 5.672], [3.159, 3.96, 11.91], [6.982, 7.211, 13.188], [8.65, 8.45, 7.823], [5.913, 5.393, 8.93], [3.778, 0.646, 9.581], [9.632, 0.788, 10.951], [10.156, 1.752, 12.159], [7.614, 8.721, 13.014], [6.732, 5.638, 12.705], [0.741, 5.081, 12.047], [6.482, 3.032, 11.316], [7.038, 2.917, 6.183], [7.87, 9.624, 10.034], [1.665, 5.462, 7.288], [9.285, 7.741, 17.856], [0.568, 6.082, 23.58], [1.32, 4.443, 17.806], [2.733, 4.344, 19.429], [8.208, 7.823, 21.571], [5.487, 0.828, 21.766], [3.958, 4.321, 17.798], [8.252, 2.572, 23.526], [4.085, 7.799, 18.086], [0.562, 2.582, 23.585], [5.3, 9.651, 18.172], [2.666, 7.846, 19.432], [0.107, 6.053, 18.348], [5.367, 6.092, 18.245], [0.56, 9.585, 23.587], [6.96, 4.323, 23.153], [7.955, 7.891, 19.43], [6.822, 9.574, 19.642], [2.978, 1.913, 14.561], [9.354, 6.084, 19.926], [6.574, 7.931, 17.708], [8.208, 4.321, 21.568], [8.252, 9.568, 23.532], [5.487, 4.328, 21.763], [1.71, 7.833, 23.158], [0.237, 0.83, 21.769], [2.798, 0.944, 19.501], [2.958, 7.839, 21.571], [4.145, 2.614, 19.838], [9.372, 9.512, 19.855], [8.208, 0.82, 21.573], [5.487, 7.831, 21.765], [9.363, 2.575, 19.916], [5.5, 2.61, 18.069], [0.235, 7.833, 21.771], [4.372, 2.579, 22.052], [6.958, 7.824, 23.156], [0.794, 9.732, 16.129], [6.551, 0.818, 17.868], [1.708, 0.833, 23.161], [8.257, 6.067, 23.526], [9.623, 2.577, 22.055], [6.884, 2.538, 19.633], [5.811, 2.576, 23.58], [3.003, 9.584, 23.531], [6.834, 6.196, 19.666], [1.548, 2.564, 19.634], [7.957, 4.322, 19.478], [0.035, 9.404, 17.955], [0.102, 2.645, 18.198], [3.96, 0.875, 17.835], [5.603, 5.96, 16.112], [8.011, 0.807, 19.41], [2.958, 4.331, 21.567], [3.008, 6.083, 23.521], [3.006, 2.586, 23.529], [9.625, 6.077, 22.054], [9.334, 4.319, 17.959], [1.544, 1.878, 16.988], [4.085, 5.993, 19.892], [9.621, 9.58, 22.058], [6.957, 0.823, 23.158], [4.058, 9.668, 19.896], [5.814, 6.077, 23.577], [4.375, 6.08, 22.049], [6.511, 4.382, 18.074], [0.237, 4.328, 21.769], [1.566, 6.043, 19.78], [9.54, 0.828, 17.969], [1.713, 4.33, 23.156], [4.371, 9.58, 22.056], [5.81, 9.576, 23.584], [2.958, 0.837, 21.574], [5.321, 5.486, 11.984], [10.398, 9.233, 14.178], [2.803, 0.276, 15.911], [5.699, 3.083, 16.019], [1.28, 7.676, 17.934], [4.491, 2.592, 13.081], [4.873, 4.12, 10.236], [3.775, 5.468, 12.973], [0.062, 0.844, 13.404], [1.234, 4.911, 14.667], [2.467, 3.703, 15.854], [6.261, 8.039, 15.554], [1.61, 9.826, 19.168], [1.901, 9.318, 13.201], [6.718, 4.737, 14.097], [8.005, 9.058, 14.547], [2.104, 0.727, 12.929], [10.445, 7.103, 13.787]]}, "structure_after_r2SCAN": {"cell_angstrom": [10.5, 10.5, 29.0], "elements": "O O Si O O Si O O O O Si Si O Si O O Si Si Si O Si O O O Si Si O O O O Si Si O O O O Si O O O O O Si O Si Si O Si O O O O Si O O O O O O O O Si O Si Si Si O O Si O O O O O Hf O O O O O O Hf Hf Hf Hf O Hf Hf O O O O O O O Hf O Hf O O O O O O Hf O Hf Hf O O Hf O Hf O O O O O Hf Hf Hf O O Hf O O O Hf O O O Hf Hf O O Hf O O O O Hf Hf O O O Y Y O O Y Y Li O O Y Y O O O O Li O", "tags": "100111001101111001110010100101000110100000010100001100010110011111110101211221212111122111112222212112211222112221221111111122221112212212112222111111111111111111", "positions_angstrom": [[8.952, 2.905, 12.334], [4.109, 6.675, 7.542], [1.584, 4.051, 8.066], [4.994, 9.692, 15.974], [7.99, 5.235, 11.616], [1.659, 4.046, 11.295], [2.352, 7.379, 5.789], [8.678, 5.124, 7.683], [4.003, 2.122, 10.207], [8.707, 3.48, 9.77], [1.629, 8.667, 6.51], [8.002, 3.64, 11.234], [2.479, 6.813, 13.081], [1.607, 9.057, 9.64], [4.306, 0.577, 12.717], [1.655, 8.47, 8.136], [7.398, 9.168, 8.599], [2.699, 8.235, 12.323], [9.33, 9.849, 10.704], [4.299, 4.536, 14.392], [3.836, 0.393, 6.368], [2.869, 3.189, 7.598], [4.314, 8.488, 12.357], [0.127, 3.354, 7.902], [5.736, 4.662, 15.143], [7.943, 5.652, 6.319], [7.91, 9.407, 5.499], [10.53, 9.144, 9.955], [6.96, 10.434, 7.679], [2.259, 8.069, 10.753], [5.672, 6.67, 7.962], [6.789, 10.482, 6.058], [5.194, 10.15, 5.818], [2.304, 10.516, 9.816], [6.56, 9.78, 12.383], [5.534, 3.272, 6.724], [1.019, 6.029, 13.44], [0.074, 8.82, 6.022], [6.182, 8.06, 8.658], [6.534, 6.389, 6.631], [7.602, 4.289, 5.446], [2.514, 9.981, 6.116], [3.943, 3.288, 6.368], [4.861, 10.134, 10.303], [9.007, 8.393, 6.225], [5.008, 9.897, 11.903], [3.984, 0.674, 7.973], [2.973, 6.073, 6.536], [8.116, 2.613, 7.349], [3.692, 1.853, 5.614], [1.016, 2.58, 11.593], [1.825, 4.317, 9.678], [9.042, 3.619, 8.197], [3.614, 4.779, 5.714], [7.008, 1.477, 5.413], [9.099, 9.057, 12.128], [8.846, 6.849, 5.672], [3.177, 4.051, 11.882], [7.079, 7.31, 13.046], [8.65, 8.45, 7.823], [5.913, 5.393, 8.93], [3.804, 0.676, 9.579], [9.639, 0.893, 10.901], [10.15, 1.843, 12.128], [7.712, 8.814, 12.935], [6.789, 5.75, 12.563], [0.772, 5.188, 12.027], [6.466, 3.108, 11.34], [7.038, 2.917, 6.183], [7.897, 9.668, 10.013], [1.665, 5.462, 7.288], [9.498, 7.937, 17.683], [0.78, 6.274, 23.404], [1.519, 4.597, 17.67], [2.93, 4.529, 19.277], [8.421, 8.015, 21.395], [5.7, 1.02, 21.59], [4.152, 4.488, 17.649], [8.465, 2.763, 23.349], [4.289, 7.969, 17.911], [0.775, 2.774, 23.409], [5.519, 9.839, 18.014], [2.881, 8.036, 19.259], [0.32, 6.239, 18.167], [5.568, 6.258, 18.094], [0.773, 9.777, 23.41], [7.173, 4.515, 22.976], [8.164, 8.063, 19.251], [7.036, 9.747, 19.472], [3.049, 2.057, 14.459], [9.565, 6.281, 19.745], [6.768, 8.088, 17.532], [8.421, 4.512, 21.391], [8.465, 9.76, 23.355], [5.7, 4.52, 21.586], [1.923, 8.025, 22.981], [0.45, 1.022, 21.593], [2.995, 1.15, 19.312], [3.171, 8.031, 21.394], [4.353, 2.797, 19.673], [9.582, 9.695, 19.691], [8.421, 1.012, 21.397], [5.7, 8.023, 21.588], [9.567, 2.762, 19.754], [5.705, 2.77, 17.921], [0.448, 8.024, 21.594], [4.585, 2.77, 21.876], [7.171, 8.015, 22.98], [0.98, 9.906, 15.995], [6.782, 0.99, 17.698], [1.921, 1.025, 22.984], [8.47, 6.259, 23.35], [9.836, 2.769, 21.878], [7.096, 2.715, 19.466], [6.024, 2.768, 23.404], [3.216, 9.776, 23.354], [7.041, 6.376, 19.503], [1.742, 2.759, 19.535], [8.162, 4.509, 19.302], [0.249, 9.59, 17.823], [0.307, 2.822, 18.078], [4.206, 1.059, 17.679], [5.725, 6.089, 15.961], [8.221, 0.986, 19.238], [3.172, 4.523, 21.39], [3.221, 6.275, 23.345], [3.218, 2.778, 23.352], [9.838, 6.269, 21.878], [9.542, 4.495, 17.804], [1.814, 1.982, 16.984], [4.291, 6.177, 19.725], [9.834, 9.772, 21.881], [7.17, 1.015, 22.981], [4.277, 9.86, 19.718], [6.028, 6.268, 23.4], [4.588, 6.272, 21.872], [6.714, 4.555, 17.91], [0.45, 4.52, 21.592], [1.767, 6.233, 19.605], [9.753, 1.012, 17.824], [1.926, 4.522, 22.979], [4.584, 9.772, 21.879], [6.023, 9.768, 23.407], [3.171, 1.029, 21.397], [5.358, 5.608, 11.886], [10.479, 9.33, 14.137], [2.991, 0.4, 15.78], [5.862, 3.222, 15.877], [1.494, 7.862, 17.772], [4.573, 2.657, 12.988], [4.839, 4.173, 10.201], [3.826, 5.568, 12.893], [0.066, 0.929, 13.36], [1.315, 5.005, 14.638], [2.64, 3.834, 15.763], [6.32, 8.162, 15.4], [1.835, 10.005, 19.017], [1.942, 9.425, 13.094], [6.844, 4.866, 13.957], [8.095, 9.133, 14.472], [2.106, 0.849, 12.839], [10.486, 7.187, 13.787]]}, "run_times": ["melt and quench of 2 cells with the learned potential PET-MAD, 64 runs (162 atoms): 1,920 to 5,790 s each on 4 vCPUs (AMD EPYC, Intel Xeon).", "r²SCAN relaxation, 128 runs (162 atoms): 92 to 1,271 s each on 16 vCPUs (AMD EPYC, Intel Xeon).", "HSE06 single point, 4 runs (162 atoms): 438 to 804 s each on 16 vCPUs (AMD EPYC, Intel Xeon)."]}